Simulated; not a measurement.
{"formula": "TiNi6Cu", "space_group": "P4/mmm", "property": "plasma frequency and Fermi velocity", "method": {"name": "r²SCAN", "program": "Our DFT code and BoltzTraP2 26.3.1", "known_error": "In our tests on 28 metals, its plasma frequencies missed the measured ones by 13% in the median and were mostly too high, most of all in the magnets Fe and FeSn, at 1.7 and 2.6 times the measured."}, "notes": ["BoltzTraP2 interpolated the bands from 231 irreducible k-points. The sums over the Fermi surface are at 300 K, without spin–orbit coupling. The plasma frequency is Drude's, unscreened. All electrons are taken to have one mean free path λ, which isn't calculated. Correlations that make electrons heavier are left out.", "These are the figures of the magnetic order that is given, and can change much with that order."], "caution": "The crystal's structure or ground state is in some doubt; see the notes after the results.", "values": {"plasma_frequency_eV": 3.84, "rms_fermi_velocity_1e5_m_per_s": 2.84, "resistivity_times_mean_free_path_1e-16_ohm_m2": 11.0, "lowest_plasma_frequency_eV": 3.71, "highest_plasma_frequency_eV": 4.1, "resistivity_times_mean_free_path_along_best_axis_1e-16_ohm_m2": 9.32, "resistivity_times_mean_free_path_along_worst_axis_1e-16_ohm_m2": 12.1, "spin_polarisation_of_current_percent": -1}, "structure": {"cell": {"a": 5.024, "c": 3.505}, "sites": [["Ti", "1a", 0, 0, 0], ["Ni", "2f", 0, 0.5, 0], ["Ni", "4k", 0.2529, 0.2529, 0.5], ["Cu", "1c", 0.5, 0.5, 0]], "relaxed_in": "r²SCAN", "starting_structure": "a calculated one from the Alexandria database"}, "ground_state": {"method": "r²SCAN", "program": "our DFT code", "energy_above_hull_meV_per_atom": 42, "magnetic_order": "ferromagnetic"}, "repeats": [{"of": "a sum over the Fermi surface", "report": ["Fermi surface at 300 K, on the structure that our DFT code relaxed, by BoltzTraP2 on VASP's bands in r²SCAN without spin–orbit coupling.", "The plasma frequency is 3.70 eV in the ab plane and 4.10 along c, with a root mean square of 3.84. The root-mean-square velocity is 2.89 × 10⁵ m/s.", "With one mean free path for all electrons, the resistivity times that path is 12.3 × 10⁻¹⁶ Ω m² in the ab plane and 9.43 along c, with a harmonic mean of 11.2.", "The mean plasma frequency is 2.70 eV for the majority spin and 2.73 eV for the minority spin, which add in squares. In this sum the two have 0.15 and 0.59 states per eV and atom, with root-mean-square velocities of 4.51 and 2.30 × 10⁵ m/s. With one relaxation time, the current's spin polarisation is 1%, in favour of the minority spin.", "Each run chooses its own uniform k-mesh, which here has 2,420 points, so part of any difference from another run may be the mesh's."], "run_times": {"this_calculation": ["BoltzTraP2, band interpolation and Boltzmann transport, 2 runs (8 atoms, 17 bands): 11 s (96 irreducible k-points) and 12 s (231 irreducible k-points) on 4 vCPUs (AMD EPYC)."]}}], "notes_on_the_results": {"notes": ["The plasma frequency is 3.71 eV in the ab plane and 4.10 along c, with a root mean square of 3.84.", "The resistivity times λ is 12.1 × 10⁻¹⁶ Ω m² in the ab plane and 9.32 along c, with a harmonic mean of 11.0.", "The mean plasma frequency is 2.71 eV for the majority spin and 2.73 eV for the minority spin, which add in squares. In these sums the two spins have 0.16 and 0.61 states per eV and atom, with root-mean-square velocities of 4.42 and 2.26 × 10⁵ m/s. With one relaxation time, the current's spin polarisation is 1%, in favour of the minority spin.", "The remaining notes are on the crystal's structure and ground state.", "DFT often gives a metal weak moments that the real one lacks, so this one's may not be real."]}, "run_times": {"this_property": ["Our DFT code, r²SCAN single point with band energies, 3 runs (8 atoms, 980 k-points, spin-polarised): from 12 s (bands at 96 k-points) to 28 s (bands at 320 k-points) on 16 vCPUs (AMD EPYC), summing to 58 s.", "BoltzTraP2, band interpolation and Boltzmann transport, 2 runs (8 atoms, 17 bands): 8 s (96 irreducible k-points) and 9 s (231 irreducible k-points) on 4 vCPUs (AMD EPYC).", "Together these used 17 vCPU-minutes."]}}